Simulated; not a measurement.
{"formula": "Tl6Fe3Br14", "space_group": "P1", "property": "orbital make-up of the electronic states", "method": {"name": "r²SCAN+U+rVV10 (U = 2.5 eV on Fe), with Löwdin's projections of the states", "program": "our DFT code", "known_error": "In our tests on eleven compounds of Cr to Ni, VASP's U, which acts on other orbitals than our DFT code's, gave the d states 1 to 9 points more of the valence edge, in one made the lowest empty state another band's, and moved the d states' centre up by up to 0.4 eV and the anion's p down by up to 0.6 in the five where those were compared, while another choice of orbitals often changes a share by 10 to 60% of itself."}, "notes": ["Our DFT code projects the states on free atoms' orbitals, made orthogonal by Löwdin's method, and our own script averages over energy, so counts and shares are approximate.", "A shell's centre is the mean energy of the middle 80% of its filled states, over all its element's atoms, and its marks are the means around their 10% and 90% points. Its count includes its share of the bonds, so a formally empty shell has one too.", "Energies are from the valence-band top, and states are counted down to −12 eV, or −17 for Tl 6s, Tl 6p and Br 4p. A shell may have gaps between its marks, so its centre is a mean and needn't be a level. Weight in a distant band can pull a mark far out, and the centre too.", "The U lowers the filled states of the shell that it acts on and raises the empty ones, so these figures depend on its size.", "The shares of the highest filled and the lowest empty state are means over any states that are degenerate with them. Those within 0.3 eV can differ, since a flatter band nearby can outweigh that state.", "The rest of the states lies in shells that aren't named, such as most elements' outer s, or in no orbital, as between the atoms. Most metals' empty p shells aren't projected on, so their neighbours' counts and shares take in part of that weight.", "These states are calculated without spin–orbit coupling, which would split Br 4p and Tl 6p.", "The remaining notes are on the crystal's structure and ground state.", "In our tests on five chlorides and bromides, the gap in r²SCAN with a U was up to 1.5 eV too narrow.", "r²SCAN+U+rVV10 can choose the wrong magnetic order, or give one to a crystal that really has none.", "With a U, an order of the d orbitals can distort a crystal far more than it really does."], "caution": "The crystal's structure or ground state is in some doubt; see the notes after the results.", "values": {"filled_shells": {"Tl 6s": {"electrons_per_atom": 2.0, "centre_eV": -3.47, "lower_mark_eV": -4.9, "upper_mark_eV": -0.5}, "Tl 6p": {"electrons_per_atom": 0.9, "centre_eV": null, "lower_mark_eV": null, "upper_mark_eV": -1.0}, "Fe 3d": {"electrons_per_atom": 6.0, "centre_eV": -5.29, "lower_mark_eV": -6.9, "upper_mark_eV": -1.4}, "Br 4p": {"electrons_per_atom": 5.4, "centre_eV": -2.03, "lower_mark_eV": -4.0, "upper_mark_eV": -0.7}}, "shares_within_0.3_eV_of_the_valence_band_top_percent": {"Br 4p": 56, "Fe 3d": 21, "Tl 6s": 20, "Tl 6p": 3, "the rest": 1}, "shares_within_0.3_eV_of_the_conduction_band_bottom_percent": {"Fe 3d": 77, "Br 4p": 19, "Tl 6p": 1, "Tl 6s": 1, "the rest": 2}, "shares_of_the_highest_filled_state_percent": {"Fe 3d": 51, "Br 4p": 35, "Tl 6s": 11, "Tl 6p": 3, "the rest": 1}, "shares_of_the_lowest_empty_state_percent": {"Fe 3d": 69, "Br 4p": 28, "the rest": 3}, "other_spins_edge_below_the_valence_band_top_eV": 0.18, "other_spins_edge_above_the_conduction_band_bottom_eV": 0.01, "top_and_bottom_have_opposite_spins": false}, "structure": {"cell": {"a": 6.318, "b": 11.661, "c": 11.672, "alpha": 60.52, "beta": 89.93, "gamma": 89.92}, "sites": [["Tl", "1a", 0, 0, 0], ["Tl", "1a", 0.001, 0.4296, 0.0963], ["Tl", "1a", 0.5218, 0.7851, 0.8718], ["Tl", "1a", 0.5228, 0.3016, 0.4424], ["Tl", "1a", 0.525, 0.8685, 0.3542], ["Tl", "1a", 0.999, 0.5217, 0.5742], ["Fe", "1a", 0.0868, 0.9849, 0.5557], ["Fe", "1a", 0.2584, 0.651, 0.2234], ["Fe", "1a", 0.5696, 0.3171, 0.8906], ["Br", "1a", 0.028, 0.4283, 0.3655], ["Br", "1a", 0.0278, 0.7313, 0.9997], ["Br", "1a", 0.0298, 0.7879, 0.3015], ["Br", "1a", 0.1986, 0.3171, 0.8896], ["Br", "1a", 0.2052, 0.1161, 0.3369], ["Br", "1a", 0.2071, 0.7663, 0.6398], ["Br", "1a", 0.2075, 0.0715, 0.689], ["Br", "1a", 0.488, 0.5165, 0.1424], ["Br", "1a", 0.4885, 0.5678, 0.4477], ["Br", "1a", 0.4884, 0.8751, 0.0828], ["Br", "1a", 0.6911, 0.1833, 0.1082], ["Br", "1a", 0.6917, 0.5347, 0.8104], ["Br", "1a", 0.6943, 0.2345, 0.7544], ["Br", "1a", 0.7155, 0.9848, 0.5568]], "relaxed_in": "r²SCAN+U+rVV10 (U = 2.5 eV on Fe)", "starting_structure": "a calculated one from the Alexandria database"}, "ground_state": {"method": "r²SCAN+U+rVV10", "program": "our DFT code", "energy_above_hull_meV_per_atom": 24, "magnetic_order": "ferrimagnetic"}, "notes_on_the_results": {"notes": ["Part of Tl 6p lies far down, among the s bands, which pull its lower mark down to −14.4 eV, and can pull its centre too, which comes out at −4.47 eV, so neither is given as a value.", "The remaining notes are on the crystal's structure and ground state.", "The crystal's relaxation began in space group P3 with 23 atoms in the primitive cell, and didn't keep that symmetry.", "The electrons with a U may settle in several states, and this is the lowest that a search found in this cell."]}, "run_times": {"this_property": ["Our DFT code, r²SCAN+U+rVV10 single point with density of states (23 atoms, 36 k-points, 324-point k-mesh for the density of states, spin-polarised): 15 min on 16 vCPUs (Intel Xeon)."]}}